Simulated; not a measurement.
{"series": "Dopants on 1.04% of the Si sites of Si₃Ge (3.8×10²⁰ cm⁻³)", "what_changes": "the dopant", "about": "These values are gathered from the members' own records, and the series may have further members that aren't given here. A pair of members is compared in the methods that have both. The methods disagree on it if two put it in opposite orders, each by more than any stated margin, and it's otherwise too close to tell if one is within that margin. Signs are counted likewise. A percentage is null where the mean size is within the margin. Agreement between methods doesn't show that they're right.", "quantities": [{"quantity": "free electrons for each dopant, with holes negative", "methods_and_checks": ["Plane-wave PAW calculations in VASP 6.6.1 (our patched build) of ordered supercells with the undoped lattice, on r²SCAN's structures (with rVV10 in a layered host), with no spin–orbit coupling. Our own script unfolds their bands onto the host's."], "members": [{"member": "B", "note": "It takes the site Si 1c, beside 4 Si. Another site or form lies close, and the other methods might prefer it.", "HSE06": -1.0, "r²SCAN": -1.0, "TASK": -1.0, "LAK": -1.0}, {"member": "C", "note": "It takes the site Si 1c, beside 4 Si. Another site or form lies close, and the other methods might prefer it.", "r²SCAN": 0.0, "TASK": 0.0, "LAK": 0.0}, {"member": "N", "note": "It takes the site Si 1c, beside 4 Si. It lowers its site's symmetry to the point group m. Another site or form lies close, and the other methods might prefer it. In r²SCAN, TASK and LAK it has a moment. In r²SCAN, TASK and LAK other states lie between the host's edges, so the cell's own gap is narrower.", "r²SCAN": 0.0, "TASK": 0.0, "LAK": 0.0}, {"member": "Al", "note": "It takes the site Si 2g, beside 2 Si and 2 Ge. Another site or form lies close, and the other methods might prefer it.", "r²SCAN": -1.0, "TASK": -1.0, "LAK": -1.0}, {"member": "P", "note": "It takes the site Si 1c, beside 4 Si. Another site or form lies close, and the other methods might prefer it.", "HSE06": 1.0, "r²SCAN": 1.0, "TASK": 1.0, "LAK": 1.0}, {"member": "Ga", "note": "It takes the site Si 2g, beside 2 Si and 2 Ge. Another site or form lies close, and the other methods might prefer it.", "r²SCAN": -1.0, "TASK": -1.0, "LAK": -1.0}, {"member": "As", "note": "It takes the site Si 2g, beside 2 Si and 2 Ge. Another site or form lies close, and the other methods might prefer it.", "HSE06": 1.0, "r²SCAN": 1.0, "TASK": 1.0, "LAK": 1.0}, {"member": "In", "note": "It takes the site Si 2g, beside 2 Si and 2 Ge. Another site or form lies close, and the other methods might prefer it. In LAK it mixes so much with the band that its mass is rough.", "r²SCAN": -1.0, "TASK": -1.0, "LAK": -1.0}, {"member": "Sn", "note": "It takes the site Si 2g, beside 2 Si and 2 Ge. Another site or form lies close, and the other methods might prefer it.", "HSE06": 0.0, "r²SCAN": 0.0, "TASK": 0.0, "LAK": 0.0}, {"member": "Sb", "note": "It takes the site Si 2g, beside 2 Si and 2 Ge. Another site or form lies close, and the other methods might prefer it.", "HSE06": 1.0, "r²SCAN": 1.0, "TASK": 1.0, "LAK": 1.0}, {"member": "Te", "note": "It takes the site Si 2g, beside 2 Si and 2 Ge. Another site or form lies close, and the other methods might prefer it. In HSE06 and LAK its carriers are neither clearly free nor clearly bound.", "r²SCAN": 2.0, "TASK": 2.0}, {"member": "Tl", "note": "It takes the site Si 2g, beside 2 Si and 2 Ge. Another site or form lies close, and the other methods might prefer it. In LAK its carriers are neither clearly free nor clearly bound. In LAK a band edge isn't well defined. In r²SCAN and TASK it mixes so much with the band that its mass is rough.", "r²SCAN": -1.0, "TASK": -1.0}, {"member": "Pb", "note": "It takes the site Si 2g, beside 2 Si and 2 Ge. Another site or form lies close, and the other methods might prefer it.", "HSE06": 0.0, "r²SCAN": 0.0, "TASK": 0.0, "LAK": 0.0}, {"member": "Bi", "note": "It takes the site Si 2g, beside 2 Si and 2 Ge. Another site or form lies close, and the other methods might prefer it.", "HSE06": 1.0, "r²SCAN": 1.0, "TASK": 1.0, "LAK": 1.0}], "agreement": {"margin": 0.15, "all methods": {"on_each_member's_sign": {"agree": 10, "disagree": 0, "too_close_to_tell": 4}, "on_each_pair's_order": {"agree": 69, "disagree": 0, "too_close_to_tell": 22}}, "TASK against r²SCAN": {"on_each_member's_sign": {"agree": 10, "disagree": 0, "too_close_to_tell": 4}, "on_each_pair's_order": {"agree": 69, "disagree": 0, "too_close_to_tell": 22}, "mean_difference": 0.0, "mean_absolute_difference_as_percent_of_the_mean_size": 0.0, "mean_absolute_difference_in_changes_between_members_as_percent_of_their_mean_size": 0.0}, "LAK against r²SCAN": {"on_each_member's_sign": {"agree": 8, "disagree": 0, "too_close_to_tell": 4}, "on_each_pair's_order": {"agree": 48, "disagree": 0, "too_close_to_tell": 18}, "mean_difference": 0.0, "mean_absolute_difference_as_percent_of_the_mean_size": 0.0, "mean_absolute_difference_in_changes_between_members_as_percent_of_their_mean_size": 0.0}, "HSE06 against r²SCAN": {"on_each_member's_sign": {"agree": 5, "disagree": 0, "too_close_to_tell": 2}, "on_each_pair's_order": {"agree": 14, "disagree": 0, "too_close_to_tell": 7}, "mean_difference": 0.0, "mean_absolute_difference_as_percent_of_the_mean_size": 0.0, "mean_absolute_difference_in_changes_between_members_as_percent_of_their_mean_size": 0.0}}}, {"quantity": "the gap between the cell's own filled and empty bands, at the undoped lattice, in eV", "methods_and_checks": ["Plane-wave PAW calculations in VASP 6.6.1 (our patched build) of ordered supercells with the undoped lattice, on r²SCAN's structures (with rVV10 in a layered host), with no spin–orbit coupling. Our own script unfolds their bands onto the host's. It's over the k-points that were run, and counts the dopant's own bands. It's negative where they overlap, and isn't given where the carriers are clearly free or a band is partly filled."], "members": [{"member": "B", "note": "It takes the site Si 1c, beside 4 Si. Another site or form lies close, and the other methods might prefer it."}, {"member": "C", "note": "It takes the site Si 1c, beside 4 Si. Another site or form lies close, and the other methods might prefer it.", "r²SCAN": 0.534, "TASK": 0.736, "LAK": 0.909}, {"member": "N", "note": "It takes the site Si 1c, beside 4 Si. It lowers its site's symmetry to the point group m. Another site or form lies close, and the other methods might prefer it. In r²SCAN, TASK and LAK it has a moment. In r²SCAN, TASK and LAK other states lie between the host's edges, so the cell's own gap is narrower.", "r²SCAN": 0.382, "TASK": 0.659, "LAK": 0.702}, {"member": "Al", "note": "It takes the site Si 2g, beside 2 Si and 2 Ge. Another site or form lies close, and the other methods might prefer it."}, {"member": "P", "note": "It takes the site Si 1c, beside 4 Si. Another site or form lies close, and the other methods might prefer it."}, {"member": "Ga", "note": "It takes the site Si 2g, beside 2 Si and 2 Ge. Another site or form lies close, and the other methods might prefer it."}, {"member": "As", "note": "It takes the site Si 2g, beside 2 Si and 2 Ge. Another site or form lies close, and the other methods might prefer it."}, {"member": "In", "note": "It takes the site Si 2g, beside 2 Si and 2 Ge. Another site or form lies close, and the other methods might prefer it. In LAK it mixes so much with the band that its mass is rough."}, {"member": "Sn", "note": "It takes the site Si 2g, beside 2 Si and 2 Ge. Another site or form lies close, and the other methods might prefer it.", "HSE06": 0.879, "r²SCAN": 0.529, "TASK": 0.733, "LAK": 0.898}, {"member": "Sb", "note": "It takes the site Si 2g, beside 2 Si and 2 Ge. Another site or form lies close, and the other methods might prefer it."}, {"member": "Te", "note": "It takes the site Si 2g, beside 2 Si and 2 Ge. Another site or form lies close, and the other methods might prefer it. In HSE06 and LAK its carriers are neither clearly free nor clearly bound."}, {"member": "Tl", "note": "It takes the site Si 2g, beside 2 Si and 2 Ge. Another site or form lies close, and the other methods might prefer it. In LAK its carriers are neither clearly free nor clearly bound. In LAK a band edge isn't well defined. In r²SCAN and TASK it mixes so much with the band that its mass is rough."}, {"member": "Pb", "note": "It takes the site Si 2g, beside 2 Si and 2 Ge. Another site or form lies close, and the other methods might prefer it.", "HSE06": 0.859, "r²SCAN": 0.512, "TASK": 0.714, "LAK": 0.872}, {"member": "Bi", "note": "It takes the site Si 2g, beside 2 Si and 2 Ge. Another site or form lies close, and the other methods might prefer it."}], "agreement": {"margin": 0.01, "all methods": {"on_each_member's_sign": {"agree": 4, "disagree": 0}, "on_each_pair's_order": {"agree": 5, "disagree": 0, "too_close_to_tell": 1}}, "TASK against r²SCAN": {"on_each_member's_sign": {"agree": 4, "disagree": 0}, "on_each_pair's_order": {"agree": 5, "disagree": 0, "too_close_to_tell": 1}, "mean_difference": 0.221, "mean_absolute_difference_as_percent_of_the_mean_size": 45.2, "mean_absolute_difference_in_changes_between_members_as_percent_of_their_mean_size": 48.0}, "LAK against r²SCAN": {"on_each_member's_sign": {"agree": 4, "disagree": 0}, "on_each_pair's_order": {"agree": 5, "disagree": 0, "too_close_to_tell": 1}, "mean_difference": 0.356, "mean_absolute_difference_as_percent_of_the_mean_size": 72.8, "mean_absolute_difference_in_changes_between_members_as_percent_of_their_mean_size": 36.8}, "HSE06 against r²SCAN": {"on_each_member's_sign": {"agree": 2, "disagree": 0}, "on_each_pair's_order": {"agree": 1, "disagree": 0}, "mean_difference": 0.348, "mean_absolute_difference_as_percent_of_the_mean_size": 67.0, "mean_absolute_difference_in_changes_between_members_as_percent_of_their_mean_size": 17.6}}}, {"quantity": "the change in the gap between the host's band edges, at the undoped lattice, in eV", "methods_and_checks": ["Plane-wave PAW calculations in VASP 6.6.1 (our patched build) of ordered supercells with the undoped lattice, on r²SCAN's structures (with rVV10 in a layered host), with no spin–orbit coupling. Our own script unfolds their bands onto the host's. None of these functionals has the carriers' dynamical screening, which narrows a real doped crystal's gap, and only the hybrid has part of their exchange. The gap's narrowing by carriers missed our check: for Si in β-Ga₂O₃ and Zn in GaAs, HSE06 gave only about 12% of that inferred from measurements, and the meta-GGAs about 5%. For 11 isovalent dopants in tetrahedral hosts and In₂O₃, HSE06's change of gap, with the lattice free, always had the measured sign, and a median error of 0.02 eV, or 18% (15 to 34% in the meta-GGAs). It missed our check on the differences between one host's dopants. The array's shape matters. For 147 dopants in two shapes of cell, scaled to one concentration, r²SCAN's change of gap differed by a median of 0.012 eV (28% of it), and for one in ten by over 0.04 eV, or more than its own size. The edges are the host's own, at Γ and at M, and each is the mean of any states that the dopant splits, at one k-point of the cell. Its own states, a split-off one or another valley may lie further into the gap."], "members": [{"member": "B", "note": "It takes the site Si 1c, beside 4 Si. Another site or form lies close, and the other methods might prefer it.", "HSE06": -0.051, "r²SCAN": -0.028, "TASK": -0.032, "LAK": -0.03}, {"member": "C", "note": "It takes the site Si 1c, beside 4 Si. Another site or form lies close, and the other methods might prefer it.", "r²SCAN": -0.019, "TASK": -0.021, "LAK": -0.02}, {"member": "N", "note": "It takes the site Si 1c, beside 4 Si. It lowers its site's symmetry to the point group m. Another site or form lies close, and the other methods might prefer it. In r²SCAN, TASK and LAK it has a moment. In r²SCAN, TASK and LAK other states lie between the host's edges, so the cell's own gap is narrower.", "r²SCAN": 0.02, "TASK": 0.022, "LAK": 0.012}, {"member": "Al", "note": "It takes the site Si 2g, beside 2 Si and 2 Ge. Another site or form lies close, and the other methods might prefer it.", "r²SCAN": -0.045, "TASK": -0.046, "LAK": -0.052}, {"member": "P", "note": "It takes the site Si 1c, beside 4 Si. Another site or form lies close, and the other methods might prefer it.", "HSE06": -0.012, "r²SCAN": 0.001, "TASK": -0.011, "LAK": 0.001}, {"member": "Ga", "note": "It takes the site Si 2g, beside 2 Si and 2 Ge. Another site or form lies close, and the other methods might prefer it.", "r²SCAN": -0.047, "TASK": -0.05, "LAK": -0.056}, {"member": "As", "note": "It takes the site Si 2g, beside 2 Si and 2 Ge. Another site or form lies close, and the other methods might prefer it.", "HSE06": -0.019, "r²SCAN": -0.004, "TASK": -0.016, "LAK": -0.006}, {"member": "In", "note": "It takes the site Si 2g, beside 2 Si and 2 Ge. Another site or form lies close, and the other methods might prefer it. In LAK it mixes so much with the band that its mass is rough.", "r²SCAN": -0.104, "TASK": -0.109, "LAK": -0.125}, {"member": "Sn", "note": "It takes the site Si 2g, beside 2 Si and 2 Ge. Another site or form lies close, and the other methods might prefer it.", "HSE06": -0.022, "r²SCAN": -0.02, "TASK": -0.02, "LAK": -0.025}, {"member": "Sb", "note": "It takes the site Si 2g, beside 2 Si and 2 Ge. Another site or form lies close, and the other methods might prefer it.", "HSE06": -0.034, "r²SCAN": -0.015, "TASK": -0.03, "LAK": -0.018}, {"member": "Te", "note": "It takes the site Si 2g, beside 2 Si and 2 Ge. Another site or form lies close, and the other methods might prefer it. In HSE06 and LAK its carriers are neither clearly free nor clearly bound.", "HSE06": -0.031, "r²SCAN": -0.016, "TASK": -0.032, "LAK": -0.027}, {"member": "Tl", "note": "It takes the site Si 2g, beside 2 Si and 2 Ge. Another site or form lies close, and the other methods might prefer it. In LAK its carriers are neither clearly free nor clearly bound. In LAK a band edge isn't well defined. In r²SCAN and TASK it mixes so much with the band that its mass is rough.", "r²SCAN": -0.137, "TASK": -0.145}, {"member": "Pb", "note": "It takes the site Si 2g, beside 2 Si and 2 Ge. Another site or form lies close, and the other methods might prefer it.", "HSE06": -0.038, "r²SCAN": -0.033, "TASK": -0.034, "LAK": -0.045}, {"member": "Bi", "note": "It takes the site Si 2g, beside 2 Si and 2 Ge. Another site or form lies close, and the other methods might prefer it.", "HSE06": -0.028, "r²SCAN": -0.011, "TASK": -0.023, "LAK": -0.015}], "agreement": {"margin": 0.01, "all methods": {"on_each_member's_sign": {"agree": 12, "disagree": 0, "too_close_to_tell": 2}, "on_each_pair's_order": {"agree": 64, "disagree": 1, "too_close_to_tell": 26}}, "TASK against r²SCAN": {"on_each_member's_sign": {"agree": 12, "disagree": 0, "too_close_to_tell": 2}, "on_each_pair's_order": {"agree": 66, "disagree": 0, "too_close_to_tell": 25}, "mean_difference": -0.00636, "mean_absolute_difference_as_percent_of_the_mean_size": 18.6, "mean_absolute_difference_in_changes_between_members_as_percent_of_their_mean_size": 16.2}, "LAK against r²SCAN": {"on_each_member's_sign": {"agree": 11, "disagree": 0, "too_close_to_tell": 2}, "on_each_pair's_order": {"agree": 60, "disagree": 0, "too_close_to_tell": 18}, "mean_difference": -0.00654, "mean_absolute_difference_as_percent_of_the_mean_size": 23.4, "mean_absolute_difference_in_changes_between_members_as_percent_of_their_mean_size": 20.2}, "HSE06 against r²SCAN": {"on_each_member's_sign": {"agree": 6, "disagree": 0, "too_close_to_tell": 2}, "on_each_pair's_order": {"agree": 13, "disagree": 0, "too_close_to_tell": 15}, "mean_difference": -0.0136, "mean_absolute_difference_as_percent_of_the_mean_size": 85.2, "mean_absolute_difference_in_changes_between_members_as_percent_of_their_mean_size": 59.3}}}, {"quantity": "the change in the gap once the lattice is free, in eV", "methods_and_checks": ["Plane-wave PAW calculations in VASP 6.6.1 (our patched build) of ordered supercells with the undoped lattice, on r²SCAN's structures (with rVV10 in a layered host), with no spin–orbit coupling. Our own script unfolds their bands onto the host's. None of these functionals has the carriers' dynamical screening, which narrows a real doped crystal's gap, and only the hybrid has part of their exchange. The gap's narrowing by carriers missed our check: for Si in β-Ga₂O₃ and Zn in GaAs, HSE06 gave only about 12% of that inferred from measurements, and the meta-GGAs about 5%. For 11 isovalent dopants in tetrahedral hosts and In₂O₃, HSE06's change of gap, with the lattice free, always had the measured sign, and a median error of 0.02 eV, or 18% (15 to 34% in the meta-GGAs). It missed our check on the differences between one host's dopants. The array's shape matters. For 147 dopants in two shapes of cell, scaled to one concentration, r²SCAN's change of gap differed by a median of 0.012 eV (28% of it), and for one in ten by over 0.04 eV, or more than its own size. The edges are the host's own, at Γ and at M, and each is the mean of any states that the dopant splits, at one k-point of the cell. Its own states, a split-off one or another valley may lie further into the gap. To that is added the undoped host's change of gap, in r²SCAN, under the strain that would free the doped cell."], "members": [{"member": "B", "note": "It takes the site Si 1c, beside 4 Si. Another site or form lies close, and the other methods might prefer it.", "HSE06": -0.067, "r²SCAN": -0.045, "TASK": -0.048, "LAK": -0.046}, {"member": "C", "note": "It takes the site Si 1c, beside 4 Si. Another site or form lies close, and the other methods might prefer it.", "r²SCAN": -0.039, "TASK": -0.04, "LAK": -0.039}, {"member": "N", "note": "It takes the site Si 1c, beside 4 Si. It lowers its site's symmetry to the point group m. Another site or form lies close, and the other methods might prefer it. In r²SCAN, TASK and LAK it has a moment. In r²SCAN, TASK and LAK other states lie between the host's edges, so the cell's own gap is narrower.", "r²SCAN": 0.009, "TASK": 0.011, "LAK": 0.0}, {"member": "Al", "note": "It takes the site Si 2g, beside 2 Si and 2 Ge. Another site or form lies close, and the other methods might prefer it.", "r²SCAN": -0.043, "TASK": -0.045, "LAK": -0.05}, {"member": "P", "note": "It takes the site Si 1c, beside 4 Si. Another site or form lies close, and the other methods might prefer it.", "HSE06": -0.021, "r²SCAN": -0.008, "TASK": -0.02, "LAK": -0.008}, {"member": "Ga", "note": "It takes the site Si 2g, beside 2 Si and 2 Ge. Another site or form lies close, and the other methods might prefer it.", "r²SCAN": -0.047, "TASK": -0.05, "LAK": -0.057}, {"member": "As", "note": "It takes the site Si 2g, beside 2 Si and 2 Ge. Another site or form lies close, and the other methods might prefer it.", "HSE06": -0.024, "r²SCAN": -0.009, "TASK": -0.021, "LAK": -0.012}, {"member": "In", "note": "It takes the site Si 2g, beside 2 Si and 2 Ge. Another site or form lies close, and the other methods might prefer it. In LAK it mixes so much with the band that its mass is rough.", "r²SCAN": -0.098, "TASK": -0.103, "LAK": -0.118}, {"member": "Sn", "note": "It takes the site Si 2g, beside 2 Si and 2 Ge. Another site or form lies close, and the other methods might prefer it.", "HSE06": -0.013, "r²SCAN": -0.011, "TASK": -0.011, "LAK": -0.016}, {"member": "Sb", "note": "It takes the site Si 2g, beside 2 Si and 2 Ge. Another site or form lies close, and the other methods might prefer it.", "HSE06": -0.033, "r²SCAN": -0.014, "TASK": -0.029, "LAK": -0.017}, {"member": "Tl", "note": "It takes the site Si 2g, beside 2 Si and 2 Ge. Another site or form lies close, and the other methods might prefer it. In LAK its carriers are neither clearly free nor clearly bound. In LAK a band edge isn't well defined. In r²SCAN and TASK it mixes so much with the band that its mass is rough.", "r²SCAN": -0.13, "TASK": -0.138}, {"member": "Pb", "note": "It takes the site Si 2g, beside 2 Si and 2 Ge. Another site or form lies close, and the other methods might prefer it.", "HSE06": -0.027, "r²SCAN": -0.022, "TASK": -0.023, "LAK": -0.034}, {"member": "Bi", "note": "It takes the site Si 2g, beside 2 Si and 2 Ge. Another site or form lies close, and the other methods might prefer it.", "HSE06": -0.023, "r²SCAN": -0.006, "TASK": -0.018, "LAK": -0.01}], "agreement": {"margin": 0.01, "all methods": {"on_each_member's_sign": {"agree": 9, "disagree": 0, "too_close_to_tell": 4}, "on_each_pair's_order": {"agree": 55, "disagree": 0, "too_close_to_tell": 23}}, "TASK against r²SCAN": {"on_each_member's_sign": {"agree": 9, "disagree": 0, "too_close_to_tell": 4}, "on_each_pair's_order": {"agree": 58, "disagree": 0, "too_close_to_tell": 20}, "mean_difference": -0.00554, "mean_absolute_difference_as_percent_of_the_mean_size": 15.8, "mean_absolute_difference_in_changes_between_members_as_percent_of_their_mean_size": 15.4}, "LAK against r²SCAN": {"on_each_member's_sign": {"agree": 8, "disagree": 0, "too_close_to_tell": 4}, "on_each_pair's_order": {"agree": 46, "disagree": 0, "too_close_to_tell": 20}, "mean_difference": -0.00617, "mean_absolute_difference_as_percent_of_the_mean_size": 21.1, "mean_absolute_difference_in_changes_between_members_as_percent_of_their_mean_size": 21.0}, "HSE06 against r²SCAN": {"on_each_member's_sign": {"agree": 4, "disagree": 0, "too_close_to_tell": 3}, "on_each_pair's_order": {"agree": 7, "disagree": 0, "too_close_to_tell": 14}, "mean_difference": -0.0133, "mean_absolute_difference_as_percent_of_the_mean_size": 80.9, "mean_absolute_difference_in_changes_between_members_as_percent_of_their_mean_size": 61.3}}}, {"quantity": "the Fermi level's depth into the valence band, in eV", "methods_and_checks": ["Plane-wave PAW calculations in VASP 6.6.1 (our patched build) of ordered supercells with the undoped lattice, on r²SCAN's structures (with rVV10 in a layered host), with no spin–orbit coupling. Our own script unfolds their bands onto the host's. The rise of the absorption edge, or of the Fermi level over the valence edge, missed our check: for 10 donors in oxides and GaN, HSE06's was always above the measured one, by a median of 0.24 eV, or 82%, and the meta-GGAs' by 0.23 to 0.29 eV. It had the right order in 39 of the 41 pairs of one lab's samples that differ by over 0.05 eV. Between two shapes of cell, for 120 donors and acceptors in r²SCAN, the dopant's effect on the Fermi level differed by a median of 0.006 eV (2% of its depth), and for one in ten by over 0.04 eV (9%). Its effect on the mass differed by under 4% of the mass for nine in ten."], "members": [{"member": "B", "note": "It takes the site Si 1c, beside 4 Si. Another site or form lies close, and the other methods might prefer it.", "HSE06": 0.185, "r²SCAN": 0.186, "TASK": 0.208, "LAK": 0.181}, {"member": "Al", "note": "It takes the site Si 2g, beside 2 Si and 2 Ge. Another site or form lies close, and the other methods might prefer it.", "r²SCAN": 0.179, "TASK": 0.2, "LAK": 0.171}, {"member": "Ga", "note": "It takes the site Si 2g, beside 2 Si and 2 Ge. Another site or form lies close, and the other methods might prefer it.", "r²SCAN": 0.181, "TASK": 0.202, "LAK": 0.172}, {"member": "In", "note": "It takes the site Si 2g, beside 2 Si and 2 Ge. Another site or form lies close, and the other methods might prefer it. In LAK it mixes so much with the band that its mass is rough.", "r²SCAN": 0.168, "TASK": 0.186, "LAK": 0.153}, {"member": "Tl", "note": "It takes the site Si 2g, beside 2 Si and 2 Ge. Another site or form lies close, and the other methods might prefer it. In LAK its carriers are neither clearly free nor clearly bound. In LAK a band edge isn't well defined. In r²SCAN and TASK it mixes so much with the band that its mass is rough.", "r²SCAN": 0.159, "TASK": 0.175}], "agreement": {"margin": 0.03, "all methods": {"on_each_member's_sign": {"agree": 5, "disagree": 0}, "on_each_pair's_order": {"agree": 0, "disagree": 0, "too_close_to_tell": 10}}, "TASK against r²SCAN": {"on_each_member's_sign": {"agree": 5, "disagree": 0}, "on_each_pair's_order": {"agree": 0, "disagree": 0, "too_close_to_tell": 10}, "mean_difference": 0.0196, "mean_absolute_difference_as_percent_of_the_mean_size": 11.2, "mean_absolute_difference_in_changes_between_members_as_percent_of_their_mean_size": null}, "LAK against r²SCAN": {"on_each_member's_sign": {"agree": 4, "disagree": 0}, "on_each_pair's_order": {"agree": 0, "disagree": 0, "too_close_to_tell": 6}, "mean_difference": -0.00925, "mean_absolute_difference_as_percent_of_the_mean_size": 5.2, "mean_absolute_difference_in_changes_between_members_as_percent_of_their_mean_size": null}}}, {"quantity": "the holes' optical mass, in free electron masses", "methods_and_checks": ["Plane-wave PAW calculations in VASP 6.6.1 (our patched build) of ordered supercells with the undoped lattice, on r²SCAN's structures (with rVV10 in a layered host), with no spin–orbit coupling. Our own script unfolds their bands onto the host's. The masses missed our check against measured plasma energies: for 10 pairs of host and dopant, HSE06's median error was 32%, and the meta-GGAs' 19 to 34%. In HSE06, Mo in In₂O₃ got no mass, and counts as a miss. P in Ge was within 1%, Sn in In₂O₃ about 10% too light, C in GaAs 45% too heavy, and Nb in SrTiO₃ 65% too light. Two labs' masses for Al in ZnO themselves differ by a factor of 1.8. Between two shapes of cell, for 120 donors and acceptors in r²SCAN, the dopant's effect on the Fermi level differed by a median of 0.006 eV (2% of its depth), and for one in ten by over 0.04 eV (9%). Its effect on the mass differed by under 4% of the mass for nine in ten."], "members": [{"member": "B", "note": "It takes the site Si 1c, beside 4 Si. Another site or form lies close, and the other methods might prefer it.", "HSE06": 0.324, "r²SCAN": 0.32, "TASK": 0.291, "LAK": 0.336}, {"member": "Al", "note": "It takes the site Si 2g, beside 2 Si and 2 Ge. Another site or form lies close, and the other methods might prefer it.", "r²SCAN": 0.329, "TASK": 0.3, "LAK": 0.35}, {"member": "Ga", "note": "It takes the site Si 2g, beside 2 Si and 2 Ge. Another site or form lies close, and the other methods might prefer it.", "r²SCAN": 0.326, "TASK": 0.297, "LAK": 0.347}, {"member": "In", "note": "It takes the site Si 2g, beside 2 Si and 2 Ge. Another site or form lies close, and the other methods might prefer it. In LAK it mixes so much with the band that its mass is rough.", "r²SCAN": 0.347, "TASK": 0.317, "LAK": 0.379}, {"member": "Tl", "note": "It takes the site Si 2g, beside 2 Si and 2 Ge. Another site or form lies close, and the other methods might prefer it. In LAK its carriers are neither clearly free nor clearly bound. In LAK a band edge isn't well defined. In r²SCAN and TASK it mixes so much with the band that its mass is rough.", "r²SCAN": 0.358, "TASK": 0.328}], "agreement": {"margin": 0.03, "all methods": {"on_each_member's_sign": {"agree": 5, "disagree": 0}, "on_each_pair's_order": {"agree": 2, "disagree": 0, "too_close_to_tell": 8}}, "TASK against r²SCAN": {"on_each_member's_sign": {"agree": 5, "disagree": 0}, "on_each_pair's_order": {"agree": 2, "disagree": 0, "too_close_to_tell": 8}, "mean_difference": -0.0294, "mean_absolute_difference_as_percent_of_the_mean_size": 8.8, "mean_absolute_difference_in_changes_between_members_as_percent_of_their_mean_size": null}, "LAK against r²SCAN": {"on_each_member's_sign": {"agree": 4, "disagree": 0}, "on_each_pair's_order": {"agree": 0, "disagree": 0, "too_close_to_tell": 6}, "mean_difference": 0.0225, "mean_absolute_difference_as_percent_of_the_mean_size": 6.8, "mean_absolute_difference_in_changes_between_members_as_percent_of_their_mean_size": null}}}, {"quantity": "the holes' optical mass over that of the undoped host's rigid bands with as many, less one, in %", "methods_and_checks": ["Plane-wave PAW calculations in VASP 6.6.1 (our patched build) of ordered supercells with the undoped lattice, on r²SCAN's structures (with rVV10 in a layered host), with no spin–orbit coupling. Our own script unfolds their bands onto the host's. Between two shapes of cell, for 120 donors and acceptors in r²SCAN, the dopant's effect on the Fermi level differed by a median of 0.006 eV (2% of its depth), and for one in ten by over 0.04 eV (9%). Its effect on the mass differed by under 4% of the mass for nine in ten."], "members": [{"member": "B", "note": "It takes the site Si 1c, beside 4 Si. Another site or form lies close, and the other methods might prefer it.", "HSE06": -1.0, "r²SCAN": 0.0, "TASK": 0.0, "LAK": 1.0}, {"member": "Al", "note": "It takes the site Si 2g, beside 2 Si and 2 Ge. Another site or form lies close, and the other methods might prefer it.", "r²SCAN": 3.0, "TASK": 3.0, "LAK": 5.0}, {"member": "Ga", "note": "It takes the site Si 2g, beside 2 Si and 2 Ge. Another site or form lies close, and the other methods might prefer it.", "r²SCAN": 2.0, "TASK": 2.0, "LAK": 4.0}, {"member": "In", "note": "It takes the site Si 2g, beside 2 Si and 2 Ge. Another site or form lies close, and the other methods might prefer it. In LAK it mixes so much with the band that its mass is rough.", "r²SCAN": 9.0, "TASK": 9.0, "LAK": 13.0}, {"member": "Tl", "note": "It takes the site Si 2g, beside 2 Si and 2 Ge. Another site or form lies close, and the other methods might prefer it. In LAK its carriers are neither clearly free nor clearly bound. In LAK a band edge isn't well defined. In r²SCAN and TASK it mixes so much with the band that its mass is rough.", "r²SCAN": 12.0, "TASK": 13.0}], "agreement": {"margin": 8.0, "all methods": {"on_each_member's_sign": {"agree": 2, "disagree": 0, "too_close_to_tell": 3}, "on_each_pair's_order": {"agree": 4, "disagree": 0, "too_close_to_tell": 6}}, "TASK against r²SCAN": {"on_each_member's_sign": {"agree": 2, "disagree": 0, "too_close_to_tell": 3}, "on_each_pair's_order": {"agree": 4, "disagree": 0, "too_close_to_tell": 6}, "mean_difference": 0.2, "mean_absolute_difference_as_percent_of_the_mean_size": null, "mean_absolute_difference_in_changes_between_members_as_percent_of_their_mean_size": null}, "LAK against r²SCAN": {"on_each_member's_sign": {"agree": 1, "disagree": 0, "too_close_to_tell": 3}, "on_each_pair's_order": {"agree": 1, "disagree": 0, "too_close_to_tell": 5}, "mean_difference": 2.25, "mean_absolute_difference_as_percent_of_the_mean_size": null, "mean_absolute_difference_in_changes_between_members_as_percent_of_their_mean_size": null}}}, {"quantity": "the lattice's mean linear strain over the dopants' density, in Å³", "methods_and_checks": [{"for": ["B", "C", "N", "Al", "Ga", "In", "Sn", "Tl", "Pb"], "about": "r²SCAN in VASP 6.6.1 (our patched build): the stress of an ordered supercell, relaxed at the undoped lattice, over the host's stiffness. Against measured lattices, for 17 dopants in Si, Ge, diamond, GaAs, GaSb and two oxides, the median error in the strain over the dopants' density was 0.25 Å³, or 9%, with every sign right, which passed our check. In those oxides, Nb's in SrTiO₃ was 1% too large, and Sn's in In₂O₃ 37% too small. It has no layered host."}, {"for": ["P", "As", "Sb", "Bi"], "about": "r²SCAN in VASP 6.6.1 (our patched build): the stress of an ordered supercell, relaxed at the undoped lattice, over the host's stiffness. Against measured lattices, for 17 dopants in Si, Ge, diamond, GaAs, GaSb and two oxides, the median error in the strain over the dopants' density was 0.25 Å³, or 9%, with every sign right, which passed our check. In those oxides, Nb's in SrTiO₃ was 1% too large, and Sn's in In₂O₃ 37% too small. It has no layered host. "}], "members": [{"member": "B", "note": "It takes the site Si 1c, beside 4 Si. Another site or form lies close, and the other methods might prefer it.", "r²SCAN": -6.09}, {"member": "C", "note": "It takes the site Si 1c, beside 4 Si. Another site or form lies close, and the other methods might prefer it.", "r²SCAN": -8.16}, {"member": "N", "note": "It takes the site Si 1c, beside 4 Si. It lowers its site's symmetry to the point group m. Another site or form lies close, and the other methods might prefer it. In r²SCAN, TASK and LAK it has a moment. In r²SCAN, TASK and LAK other states lie between the host's edges, so the cell's own gap is narrower.", "r²SCAN": -5.72}, {"member": "Al", "note": "It takes the site Si 2g, beside 2 Si and 2 Ge. Another site or form lies close, and the other methods might prefer it.", "r²SCAN": 1.68}, {"member": "P", "note": "It takes the site Si 1c, beside 4 Si. Another site or form lies close, and the other methods might prefer it.", "r²SCAN": -1.79}, {"member": "Ga", "note": "It takes the site Si 2g, beside 2 Si and 2 Ge. Another site or form lies close, and the other methods might prefer it.", "r²SCAN": 0.93}, {"member": "As", "note": "It takes the site Si 2g, beside 2 Si and 2 Ge. Another site or form lies close, and the other methods might prefer it.", "r²SCAN": 0.23}, {"member": "In", "note": "It takes the site Si 2g, beside 2 Si and 2 Ge. Another site or form lies close, and the other methods might prefer it. In LAK it mixes so much with the band that its mass is rough.", "r²SCAN": 4.0}, {"member": "Sn", "note": "It takes the site Si 2g, beside 2 Si and 2 Ge. Another site or form lies close, and the other methods might prefer it.", "r²SCAN": 4.08}, {"member": "Sb", "note": "It takes the site Si 2g, beside 2 Si and 2 Ge. Another site or form lies close, and the other methods might prefer it.", "r²SCAN": 3.35}, {"member": "Tl", "note": "It takes the site Si 2g, beside 2 Si and 2 Ge. Another site or form lies close, and the other methods might prefer it. In LAK its carriers are neither clearly free nor clearly bound. In LAK a band edge isn't well defined. In r²SCAN and TASK it mixes so much with the band that its mass is rough.", "r²SCAN": 4.38}, {"member": "Pb", "note": "It takes the site Si 2g, beside 2 Si and 2 Ge. Another site or form lies close, and the other methods might prefer it.", "r²SCAN": 5.09}, {"member": "Bi", "note": "It takes the site Si 2g, beside 2 Si and 2 Ge. Another site or form lies close, and the other methods might prefer it.", "r²SCAN": 4.76}]}, {"quantity": "the scattering potential for holes, in eV Å³", "methods_and_checks": ["Plane-wave PAW calculations in VASP 6.6.1 (our patched build) of ordered supercells with the undoped lattice, on r²SCAN's structures (with rVV10 in a layered host), with no spin–orbit coupling. Our own script unfolds their bands onto the host's. The array folds host states near the valence edge onto each other, and the dopant's self-consistent potential mixes them. The scattering potential is the root-mean-square matrix element between those that first become nearly level, about 0.25 eV from the edge and 0.49 Å⁻¹ apart, times the cell's volume. Where a second band is nearly level at the same wavevector, the mean includes the element with it too, which may be zero by symmetry. In the Born approximation the rate of scattering between them goes as its square. It isn't a mobility, and says nothing of scattering between other states. It's left out where the dopant mixes them strongly with further levels. It hasn't been checked against measurements."], "members": [{"member": "B", "note": "It takes the site Si 1c, beside 4 Si. Another site or form lies close, and the other methods might prefer it.", "HSE06": 11.0, "r²SCAN": 13.0, "TASK": 15.0, "LAK": 15.0}, {"member": "Al", "note": "It takes the site Si 2g, beside 2 Si and 2 Ge. Another site or form lies close, and the other methods might prefer it.", "r²SCAN": 53.0, "TASK": 52.0, "LAK": 59.0}, {"member": "Ga", "note": "It takes the site Si 2g, beside 2 Si and 2 Ge. Another site or form lies close, and the other methods might prefer it.", "r²SCAN": 59.0, "TASK": 59.0, "LAK": 71.0}], "agreement": {"margin": 10.0, "all methods": {"on_each_member's_sign": {"agree": 3, "disagree": 0}, "on_each_pair's_order": {"agree": 2, "disagree": 0, "too_close_to_tell": 1}}, "TASK against r²SCAN": {"on_each_member's_sign": {"agree": 3, "disagree": 0}, "on_each_pair's_order": {"agree": 2, "disagree": 0, "too_close_to_tell": 1}, "mean_difference": 0.333, "mean_absolute_difference_as_percent_of_the_mean_size": 2.4, "mean_absolute_difference_in_changes_between_members_as_percent_of_their_mean_size": 6.5}, "LAK against r²SCAN": {"on_each_member's_sign": {"agree": 3, "disagree": 0}, "on_each_pair's_order": {"agree": 2, "disagree": 0, "too_close_to_tell": 1}, "mean_difference": 6.67, "mean_absolute_difference_as_percent_of_the_mean_size": 16.0, "mean_absolute_difference_in_changes_between_members_as_percent_of_their_mean_size": 21.7}}}, {"quantity": "the scattering potential for electrons, in eV Å³", "methods_and_checks": ["Plane-wave PAW calculations in VASP 6.6.1 (our patched build) of ordered supercells with the undoped lattice, on r²SCAN's structures (with rVV10 in a layered host), with no spin–orbit coupling. Our own script unfolds their bands onto the host's. The array folds host states near the conduction edge onto each other, and the dopant's self-consistent potential mixes them. The scattering potential is the root-mean-square matrix element between those that first become nearly level, about 0.21 eV from the edge and 0.57 Å⁻¹ apart, times the cell's volume. Where a second band is nearly level at the same wavevector, the mean includes the element with it too, which may be zero by symmetry. In the Born approximation the rate of scattering between them goes as its square. It isn't a mobility, and says nothing of scattering between other states. It's left out where the dopant mixes them strongly with further levels. It hasn't been checked against measurements."], "members": [{"member": "C", "note": "It takes the site Si 1c, beside 4 Si. Another site or form lies close, and the other methods might prefer it.", "r²SCAN": 65.0, "TASK": 85.0, "LAK": 63.0}, {"member": "N", "note": "It takes the site Si 1c, beside 4 Si. It lowers its site's symmetry to the point group m. Another site or form lies close, and the other methods might prefer it. In r²SCAN, TASK and LAK it has a moment. In r²SCAN, TASK and LAK other states lie between the host's edges, so the cell's own gap is narrower.", "r²SCAN": 120.0, "TASK": 130.0, "LAK": 130.0}, {"member": "P", "note": "It takes the site Si 1c, beside 4 Si. Another site or form lies close, and the other methods might prefer it.", "HSE06": 24.0, "r²SCAN": 22.0, "TASK": 29.0, "LAK": 22.0}, {"member": "As", "note": "It takes the site Si 2g, beside 2 Si and 2 Ge. Another site or form lies close, and the other methods might prefer it.", "HSE06": 18.0, "r²SCAN": 18.0, "TASK": 19.0, "LAK": 19.0}, {"member": "Sn", "note": "It takes the site Si 2g, beside 2 Si and 2 Ge. Another site or form lies close, and the other methods might prefer it.", "HSE06": 16.0, "r²SCAN": 19.0, "TASK": 28.0, "LAK": 18.0}, {"member": "Sb", "note": "It takes the site Si 2g, beside 2 Si and 2 Ge. Another site or form lies close, and the other methods might prefer it.", "HSE06": 3.0, "r²SCAN": 4.0, "TASK": 11.0, "LAK": 4.0}, {"member": "Te", "note": "It takes the site Si 2g, beside 2 Si and 2 Ge. Another site or form lies close, and the other methods might prefer it. In HSE06 and LAK its carriers are neither clearly free nor clearly bound.", "HSE06": 29.0, "r²SCAN": 11.0, "TASK": 21.0, "LAK": 23.0}, {"member": "Pb", "note": "It takes the site Si 2g, beside 2 Si and 2 Ge. Another site or form lies close, and the other methods might prefer it.", "HSE06": 35.0, "r²SCAN": 38.0, "TASK": 51.0, "LAK": 39.0}, {"member": "Bi", "note": "It takes the site Si 2g, beside 2 Si and 2 Ge. Another site or form lies close, and the other methods might prefer it.", "HSE06": 45.0, "r²SCAN": 46.0, "TASK": 66.0, "LAK": 54.0}], "agreement": {"margin": 10.0, "all methods": {"on_each_member's_sign": {"agree": 8, "disagree": 0, "too_close_to_tell": 1}, "on_each_pair's_order": {"agree": 25, "disagree": 0, "too_close_to_tell": 11}}, "TASK against r²SCAN": {"on_each_member's_sign": {"agree": 8, "disagree": 0, "too_close_to_tell": 1}, "on_each_pair's_order": {"agree": 27, "disagree": 0, "too_close_to_tell": 9}, "mean_difference": 10.8, "mean_absolute_difference_as_percent_of_the_mean_size": 28.3, "mean_absolute_difference_in_changes_between_members_as_percent_of_their_mean_size": 18.3}, "LAK against r²SCAN": {"on_each_member's_sign": {"agree": 8, "disagree": 0, "too_close_to_tell": 1}, "on_each_pair's_order": {"agree": 27, "disagree": 0, "too_close_to_tell": 9}, "mean_difference": 3.22, "mean_absolute_difference_as_percent_of_the_mean_size": 10.2, "mean_absolute_difference_in_changes_between_members_as_percent_of_their_mean_size": 15.1}, "HSE06 against r²SCAN": {"on_each_member's_sign": {"agree": 6, "disagree": 0, "too_close_to_tell": 1}, "on_each_pair's_order": {"agree": 12, "disagree": 0, "too_close_to_tell": 9}, "mean_difference": 1.71, "mean_absolute_difference_as_percent_of_the_mean_size": 17.7, "mean_absolute_difference_in_changes_between_members_as_percent_of_their_mean_size": 40.2}}}, {"quantity": "the Fermi level's depth into the conduction band, in eV", "methods_and_checks": ["Plane-wave PAW calculations in VASP 6.6.1 (our patched build) of ordered supercells with the undoped lattice, on r²SCAN's structures (with rVV10 in a layered host), with no spin–orbit coupling. Our own script unfolds their bands onto the host's. The rise of the absorption edge, or of the Fermi level over the valence edge, missed our check: for 10 donors in oxides and GaN, HSE06's was always above the measured one, by a median of 0.24 eV, or 82%, and the meta-GGAs' by 0.23 to 0.29 eV. It had the right order in 39 of the 41 pairs of one lab's samples that differ by over 0.05 eV. Between two shapes of cell, for 120 donors and acceptors in r²SCAN, the dopant's effect on the Fermi level differed by a median of 0.006 eV (2% of its depth), and for one in ten by over 0.04 eV (9%). Its effect on the mass differed by under 4% of the mass for nine in ten."], "members": [{"member": "P", "note": "It takes the site Si 1c, beside 4 Si. Another site or form lies close, and the other methods might prefer it.", "HSE06": 0.3, "r²SCAN": 0.298, "TASK": 0.349, "LAK": 0.266}, {"member": "As", "note": "It takes the site Si 2g, beside 2 Si and 2 Ge. Another site or form lies close, and the other methods might prefer it.", "HSE06": 0.29, "r²SCAN": 0.287, "TASK": 0.338, "LAK": 0.254}, {"member": "Sb", "note": "It takes the site Si 2g, beside 2 Si and 2 Ge. Another site or form lies close, and the other methods might prefer it.", "HSE06": 0.301, "r²SCAN": 0.298, "TASK": 0.349, "LAK": 0.267}, {"member": "Bi", "note": "It takes the site Si 2g, beside 2 Si and 2 Ge. Another site or form lies close, and the other methods might prefer it.", "HSE06": 0.285, "r²SCAN": 0.284, "TASK": 0.331, "LAK": 0.246}], "agreement": {"margin": 0.03, "all methods": {"on_each_member's_sign": {"agree": 4, "disagree": 0}, "on_each_pair's_order": {"agree": 0, "disagree": 0, "too_close_to_tell": 6}}, "r²SCAN against HSE06": {"on_each_member's_sign": {"agree": 4, "disagree": 0}, "on_each_pair's_order": {"agree": 0, "disagree": 0, "too_close_to_tell": 6}, "mean_difference": -0.00225, "mean_absolute_difference_as_percent_of_the_mean_size": 0.8, "mean_absolute_difference_in_changes_between_members_as_percent_of_their_mean_size": null}, "TASK against HSE06": {"on_each_member's_sign": {"agree": 4, "disagree": 0}, "on_each_pair's_order": {"agree": 0, "disagree": 0, "too_close_to_tell": 6}, "mean_difference": 0.0478, "mean_absolute_difference_as_percent_of_the_mean_size": 16.2, "mean_absolute_difference_in_changes_between_members_as_percent_of_their_mean_size": null}, "LAK against HSE06": {"on_each_member's_sign": {"agree": 4, "disagree": 0}, "on_each_pair's_order": {"agree": 0, "disagree": 0, "too_close_to_tell": 6}, "mean_difference": -0.0357, "mean_absolute_difference_as_percent_of_the_mean_size": 12.2, "mean_absolute_difference_in_changes_between_members_as_percent_of_their_mean_size": null}}}, {"quantity": "the electrons' optical mass, in free electron masses", "methods_and_checks": ["Plane-wave PAW calculations in VASP 6.6.1 (our patched build) of ordered supercells with the undoped lattice, on r²SCAN's structures (with rVV10 in a layered host), with no spin–orbit coupling. Our own script unfolds their bands onto the host's. The masses missed our check against measured plasma energies: for 10 pairs of host and dopant, HSE06's median error was 32%, and the meta-GGAs' 19 to 34%. In HSE06, Mo in In₂O₃ got no mass, and counts as a miss. P in Ge was within 1%, Sn in In₂O₃ about 10% too light, C in GaAs 45% too heavy, and Nb in SrTiO₃ 65% too light. Two labs' masses for Al in ZnO themselves differ by a factor of 1.8. Between two shapes of cell, for 120 donors and acceptors in r²SCAN, the dopant's effect on the Fermi level differed by a median of 0.006 eV (2% of its depth), and for one in ten by over 0.04 eV (9%). Its effect on the mass differed by under 4% of the mass for nine in ten."], "members": [{"member": "P", "note": "It takes the site Si 1c, beside 4 Si. Another site or form lies close, and the other methods might prefer it.", "HSE06": 0.415, "r²SCAN": 0.429, "TASK": 0.429, "LAK": 0.435}, {"member": "As", "note": "It takes the site Si 2g, beside 2 Si and 2 Ge. Another site or form lies close, and the other methods might prefer it.", "HSE06": 0.425, "r²SCAN": 0.44, "TASK": 0.44, "LAK": 0.45}, {"member": "Sb", "note": "It takes the site Si 2g, beside 2 Si and 2 Ge. Another site or form lies close, and the other methods might prefer it.", "HSE06": 0.418, "r²SCAN": 0.432, "TASK": 0.432, "LAK": 0.44}, {"member": "Bi", "note": "It takes the site Si 2g, beside 2 Si and 2 Ge. Another site or form lies close, and the other methods might prefer it.", "HSE06": 0.431, "r²SCAN": 0.445, "TASK": 0.45, "LAK": 0.461}], "agreement": {"margin": 0.03, "all methods": {"on_each_member's_sign": {"agree": 4, "disagree": 0}, "on_each_pair's_order": {"agree": 0, "disagree": 0, "too_close_to_tell": 6}}, "r²SCAN against HSE06": {"on_each_member's_sign": {"agree": 4, "disagree": 0}, "on_each_pair's_order": {"agree": 0, "disagree": 0, "too_close_to_tell": 6}, "mean_difference": 0.0143, "mean_absolute_difference_as_percent_of_the_mean_size": 3.4, "mean_absolute_difference_in_changes_between_members_as_percent_of_their_mean_size": null}, "TASK against HSE06": {"on_each_member's_sign": {"agree": 4, "disagree": 0}, "on_each_pair's_order": {"agree": 0, "disagree": 0, "too_close_to_tell": 6}, "mean_difference": 0.0155, "mean_absolute_difference_as_percent_of_the_mean_size": 3.7, "mean_absolute_difference_in_changes_between_members_as_percent_of_their_mean_size": null}, "LAK against HSE06": {"on_each_member's_sign": {"agree": 4, "disagree": 0}, "on_each_pair's_order": {"agree": 0, "disagree": 0, "too_close_to_tell": 6}, "mean_difference": 0.0243, "mean_absolute_difference_as_percent_of_the_mean_size": 5.7, "mean_absolute_difference_in_changes_between_members_as_percent_of_their_mean_size": null}}}, {"quantity": "the electrons' optical mass over that of the undoped host's rigid bands with as many, less one, in %", "methods_and_checks": ["Plane-wave PAW calculations in VASP 6.6.1 (our patched build) of ordered supercells with the undoped lattice, on r²SCAN's structures (with rVV10 in a layered host), with no spin–orbit coupling. Our own script unfolds their bands onto the host's. Between two shapes of cell, for 120 donors and acceptors in r²SCAN, the dopant's effect on the Fermi level differed by a median of 0.006 eV (2% of its depth), and for one in ten by over 0.04 eV (9%). Its effect on the mass differed by under 4% of the mass for nine in ten."], "members": [{"member": "P", "note": "It takes the site Si 1c, beside 4 Si. Another site or form lies close, and the other methods might prefer it.", "HSE06": -1.0, "r²SCAN": 0.0, "TASK": -1.0, "LAK": -1.0}, {"member": "As", "note": "It takes the site Si 2g, beside 2 Si and 2 Ge. Another site or form lies close, and the other methods might prefer it.", "HSE06": 1.0, "r²SCAN": 2.0, "TASK": 2.0, "LAK": 3.0}, {"member": "Sb", "note": "It takes the site Si 2g, beside 2 Si and 2 Ge. Another site or form lies close, and the other methods might prefer it.", "HSE06": 0.0, "r²SCAN": 0.0, "TASK": 0.0, "LAK": 1.0}, {"member": "Bi", "note": "It takes the site Si 2g, beside 2 Si and 2 Ge. Another site or form lies close, and the other methods might prefer it.", "HSE06": 3.0, "r²SCAN": 3.0, "TASK": 4.0, "LAK": 5.0}], "agreement": {"margin": 8.0, "all methods": {"on_each_member's_sign": {"agree": 0, "disagree": 0, "too_close_to_tell": 4}, "on_each_pair's_order": {"agree": 0, "disagree": 0, "too_close_to_tell": 6}}, "r²SCAN against HSE06": {"on_each_member's_sign": {"agree": 0, "disagree": 0, "too_close_to_tell": 4}, "on_each_pair's_order": {"agree": 0, "disagree": 0, "too_close_to_tell": 6}, "mean_difference": 0.5, "mean_absolute_difference_as_percent_of_the_mean_size": null, "mean_absolute_difference_in_changes_between_members_as_percent_of_their_mean_size": null}, "TASK against HSE06": {"on_each_member's_sign": {"agree": 0, "disagree": 0, "too_close_to_tell": 4}, "on_each_pair's_order": {"agree": 0, "disagree": 0, "too_close_to_tell": 6}, "mean_difference": 0.5, "mean_absolute_difference_as_percent_of_the_mean_size": null, "mean_absolute_difference_in_changes_between_members_as_percent_of_their_mean_size": null}, "LAK against HSE06": {"on_each_member's_sign": {"agree": 0, "disagree": 0, "too_close_to_tell": 4}, "on_each_pair's_order": {"agree": 0, "disagree": 0, "too_close_to_tell": 6}, "mean_difference": 1.25, "mean_absolute_difference_as_percent_of_the_mean_size": null, "mean_absolute_difference_in_changes_between_members_as_percent_of_their_mean_size": null}}}]}